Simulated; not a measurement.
{"formula": "AgMnTe3", "space_group": "C2/c", "property": "orbital make-up of the electronic states", "method": {"name": "r²SCAN+rVV10, with Löwdin's projections of the states", "program": "our DFT code", "known_error": "In our tests on 61 crystals, our DFT code and VASP agreed within 0.05 eV on a centre and 1 point on a share nine times in ten, but another choice of orbitals often changes a share by 10 to 60% of itself, and typically moves a centre by 0.1 eV, or by 0.3 for an early metal's d and 0.7 for a metal's p."}, "notes": ["Our DFT code projects the states on free atoms' orbitals, made orthogonal by Löwdin's method, and our own script averages over energy, so counts and shares are approximate.", "A shell's centre is the mean energy of the middle 80% of its filled states, over all its element's atoms, and its marks are the means around their 10% and 90% points. Its count includes its share of the bonds, so a formally empty shell has one too.", "Energies are from the Fermi level, and states are counted down to −12 eV, or −17 for Te 5s and Te 5p. A shell may have gaps between its marks, so its centre is a mean and needn't be a level. Weight in a distant band can pull a mark far out, and the centre too.", "Densities of states are of both spins, and are converged to about 5%, except beside narrow peaks and in dips. Those at the Fermi level are averaged over about 0.1 eV, so beside a steep edge they take in its tail.", "The rest of the states lies in shells that aren't named, such as most elements' outer s, or in no orbital, as between the atoms. Most metals' empty p shells aren't projected on, so their neighbours' counts and shares take in part of that weight.", "These states are calculated without spin–orbit coupling, which would split Te 5p.", "The remaining notes are on the crystal's structure and ground state.", "r²SCAN+rVV10 can give a metal moments that are too large, or that the real one lacks, and can choose the wrong order."], "values": {"filled_shells": {"Ag 4d": {"electrons_per_atom": 9.8, "centre_eV": -4.69, "lower_mark_eV": -5.6, "upper_mark_eV": -3.5}, "Mn 3d": {"electrons_per_atom": 5.4, "centre_eV": -3.56, "lower_mark_eV": -4.6, "upper_mark_eV": -1.8}, "Te 5s": {"electrons_per_atom": 1.9, "centre_eV": -11.57, "lower_mark_eV": -12.9, "upper_mark_eV": -7.7}, "Te 5p": {"electrons_per_atom": 4.4, "centre_eV": -3.14, "lower_mark_eV": -5.6, "upper_mark_eV": -1.0}}, "states_at_the_fermi_level_per_eV_per_atom": 0.41, "mean_states_per_eV_per_atom_in_ranges_from_the_fermi_level": {"−1.5 to 0 eV": 0.41, "−0.3 to 0 eV": 0.35, "0 to 0.3 eV": 0.45, "0 to 1.5 eV": 0.46}, "shares_at_the_fermi_level_percent": {"Te 5p": 73, "Mn 3d": 16, "Te 5s": 3, "Ag 4d": 3, "the rest": 6}, "states_at_the_fermi_level_per_eV_per_atom_of_its_element": {"Ag 4d": 0.052, "Mn 3d": 0.33, "Te 5s": 0.018, "Te 5p": 0.5}}, "structure": {"cell": {"a": 11.945, "b": 14.593, "c": 6.846, "beta": 114.96}, "sites": [["Ag", "8f", 0.1167, 0.0155, -0.0391], ["Mn", "4e", 0, 0.438, 0.25], ["Mn", "4e", 0, 0.6977, 0.25], ["Te", "8f", 0.1296, 0.291, 0.194], ["Te", "8f", 0.1227, 0.1461, 0.674], ["Te", "8f", 0.1485, 0.4319, 0.6916]], "relaxed_in": "r²SCAN+rVV10", "starting_structure": "a calculated one from the Alexandria database"}, "ground_state": {"method": "r²SCAN+rVV10", "program": "our DFT code", "energy_above_hull_meV_per_atom": 69, "magnetic_order": "ferromagnetic"}, "notes_on_the_results": {"notes": ["Within 1.5 eV of the Fermi level the density of states, per eV and atom and averaged over about 0.1 eV, is highest (0.69) at the lower end of that range. Within 1.5 eV of the Fermi level it is lowest (0.30) at −0.35 eV."]}, "run_times": {"this_property": ["Our DFT code, r²SCAN+rVV10 single point with density of states (20 atoms, 96 k-points, 704-point k-mesh for the density of states, spin-polarised): 8.7 min on 16 vCPUs (Intel Xeon)."]}}